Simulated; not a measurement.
{"material": "Pt₃Sn(111) on PtSi(011) (MnP structure)", "family": "metal films on ceramics with which they would react", "design": {"metal": "Pt3Sn(111)", "substrate": "PtSi(011)"}, "interface": "Pt₃Sn(111) on PtSi(011) (MnP structure)", "metal_structure": "L1₂", "model": "A clean film on a clean face, at 0 K. It is strained to a common cell with at least six of its atoms to a layer, and never to a smaller one or a multiple of that, even where the two lattices match, so it usually meets the face at many different sites. The work of adhesion is the work to part them, or twice the metal's surface energy if that is less. The contact angle follows from it by the Young–Dupré equation.", "method": "r²SCAN+rVV10 with PAW at 450 eV, in the DFT code. The learned potential PET-MAD searched for the face's reconstruction and the film's placing, and DFT relaxed the lowest that it found, with the ceramic's lower half held and the film's outer layers rigid. There is no dipole correction. Each material's crystal and surface energy, and an insulator's band edges, were calculated once beforehand, and aren't among this design's timed runs.", "check_against_measurements": {"summary": "This method failed its check. On 45 pairs that would react, changes in the work of adhesion were 1.3 J/m² from those of liquid drops, mostly read at second hand, where 0.45 was allowed and predicting none gives 0.94. Under half of the large changes had the right sign. The drops' works were divided by 0.78, for temperature. A real drop lies on the products of its reaction, while this film lies on the unreacted crystal. The angle was not scored, and the height and any barrier are unchecked.", "properties": {}}, "warnings": ["The film is perfectly ordered, and none of its elements is let gather at a face. Its contact angle is only formal."], "caution": "Some of these results are doubtful; see the notes after them.", "work_of_adhesion_J_per_m2": 3.02, "work_to_part_J_per_m2": 3.02, "work_to_part_before_sides_relax_J_per_m2": 3.45, "work_to_part_by_PET_MAD_J_per_m2": 2.42, "given_back_as_sides_relax_J_per_m2": {"film": 0.33, "ceramic": 0.1}, "contact_angle_degrees": 40, "metal_surface_energy_J_per_m2": 1.71, "ceramic_surface_energy_mean_of_both_faces_J_per_m2": 1.5, "first_layer_above_highest_ceramic_atom_angstrom": 1.69, "first_layer_to_nearest_ceramic_atom": {"Pt–Si": {"least_angstrom": 2.24, "mean_angstrom": 2.39, "film_atoms": 12, "film_atoms_near_the_least": 12, "near_means_within_angstrom": 0.35}, "Pt–Pt": {"least_angstrom": 2.9, "mean_angstrom": 3.15, "film_atoms": 12, "film_atoms_near_the_least": 8, "near_means_within_angstrom": 0.35}, "Sn–Si": {"least_angstrom": 3.19, "mean_angstrom": 3.31, "film_atoms": 4, "film_atoms_near_the_least": 4, "near_means_within_angstrom": 0.35}, "Sn–Pt": {"least_angstrom": 2.97, "mean_angstrom": 2.99, "film_atoms": 4, "film_atoms_near_the_least": 4, "near_means_within_angstrom": 0.35}}, "in_the_top_angstrom_of_a_cell_of_the_bare_face": "2 Si and 2 Pt", "area_angstrom2": 116.6, "film_principal_strains": [0.0599, -0.012], "angle_as_laid_between_film_shortest_in_plane_bond_and_face_shortest_repeat_degrees": 0.0, "k_mesh": [5, 2, 1], "crystals": ["PtSi is indexed in Pnma, with a = 5.602 Å, b = 3.598 Å, c = 5.934 Å, as DFT relaxed it. It started from the Crystallography Open Database's entry 2106969, which PET-MAD relaxed first.", "Pt₃Sn is indexed in Pm-3m, with a = 4.010 Å, as DFT relaxed it. It started from the Crystallography Open Database's entry 1523555, which PET-MAD relaxed first."], "structure_relaxed_by_PET_MAD": {"cell_angstrom": [[5.602, 0.0, 0.0], [0.0, 20.82, 0.0], [0.0, 0.0, 27.83]], "elements": ["Si", "Si", "Si", "Si", "Si", "Si", "Pt", "Pt", "Pt", "Pt", "Pt", "Pt", "Pt", "Pt", "Pt", "Pt", "Pt", "Pt", "Si", "Si", "Si", "Si", "Si", "Si", "Si", "Si", "Si", "Si", "Si", "Si", "Pt", "Pt", "Pt", "Pt", "Pt", "Pt", "Pt", "Pt", "Pt", "Pt", "Pt", "Pt", "Si", "Si", "Si", "Si", "Si", "Si", "Si", "Si", "Si", "Si", "Si", "Si", "Pt", "Pt", "Pt", "Pt", "Pt", "Pt", "Pt", "Pt", "Pt", "Pt", "Pt", "Pt", "Si", "Si", "Si", "Si", "Si", "Si", "Pt", "Pt", "Pt", "Pt", "Pt", "Pt", "Pt", "Pt", "Pt", "Pt", "Pt", "Pt", "Sn", "Sn", "Sn", "Sn", "Pt", "Pt", "Pt", "Pt", "Pt", "Pt", "Pt", "Pt", "Pt", "Pt", "Pt", "Pt", "Sn", "Sn", "Sn", "Sn", "Pt", "Pt", "Pt", "Pt", "Pt", "Pt", "Pt", "Pt", "Pt", "Pt", "Pt", "Pt", "Sn", "Sn", "Sn", "Sn", "Pt", "Pt", "Pt", "Pt", "Pt", "Pt", "Pt", "Pt", "Pt", "Pt", "Pt", "Pt", "Sn", "Sn", "Sn", "Sn"], "positions_angstrom": [[1.821, 2.981, 5.501], [1.821, 9.921, 5.501], [1.821, 16.861, 5.501], [0.982, 6.449, 5.5], [0.982, 13.389, 5.5], [0.982, 20.329, 5.5], [2.788, 5.042, 6.463], [2.788, 11.982, 6.463], [2.788, 18.921, 6.463], [0.016, 1.569, 6.464], [0.016, 8.509, 6.464], [0.016, 15.449, 6.464], [0.04, 4.416, 6.581], [0.04, 11.356, 6.581], [0.04, 18.296, 6.581], [2.764, 0.948, 6.579], [2.764, 7.888, 6.579], [2.764, 14.827, 6.579], [3.812, 2.991, 7.358], [3.812, 9.931, 7.358], [3.812, 16.871, 7.358], [4.593, 6.46, 7.358], [4.593, 13.4, 7.358], [4.593, 20.34, 7.358], [1.74, 4.65, 8.529], [1.74, 11.59, 8.529], [1.74, 18.53, 8.529], [1.061, 1.18, 8.53], [1.061, 8.12, 8.53], [1.061, 15.06, 8.53], [2.769, 6.689, 9.333], [2.769, 13.629, 9.333], [2.769, 20.568, 9.333], [0.032, 3.218, 9.333], [0.032, 10.158, 9.333], [0.032, 17.098, 9.333], [5.57, 6.119, 9.606], [5.564, 13.059, 9.612], [5.561, 20.01, 9.616], [2.839, 2.649, 9.61], [2.843, 9.6, 9.616], [2.833, 16.529, 9.607], [3.843, 4.697, 10.453], [3.838, 11.64, 10.523], [3.808, 18.584, 10.505], [4.564, 1.23, 10.522], [4.595, 8.175, 10.506], [4.558, 15.106, 10.457], [1.802, 6.435, 11.596], [1.847, 13.352, 11.67], [1.796, 20.311, 11.637], [0.952, 2.942, 11.67], [1.005, 9.903, 11.639], [0.997, 16.842, 11.597], [2.82, 1.512, 12.403], [2.857, 8.525, 12.352], [2.808, 15.45, 12.481], [5.592, 5.041, 12.48], [5.579, 11.921, 12.406], [5.546, 18.932, 12.351], [5.601, 0.931, 12.669], [5.654, 7.874, 12.658], [5.605, 14.766, 12.548], [2.795, 4.361, 12.545], [2.801, 11.346, 12.671], [2.751, 18.283, 12.657], [3.735, 6.481, 13.359], [3.921, 13.472, 13.662], [3.801, 20.268, 13.626], [4.478, 3.06, 13.65], [4.602, 9.857, 13.634], [4.671, 16.888, 13.362], [8.406, 3.876, 15.409], [5.628, 19.753, 15.183], [8.366, 14.122, 15.581], [5.619, 8.71, 15.485], [9.03, 6.639, 15.588], [3.942, 22.054, 15.247], [4.976, 17.05, 15.593], [4.453, 11.64, 15.249], [5.608, 3.698, 15.588], [8.384, 19.144, 15.485], [5.574, 14.288, 15.421], [8.369, 9.34, 15.182], [6.472, 6.178, 15.098], [6.91, 22.114, 15.441], [1.931, 16.613, 15.089], [7.09, 11.702, 15.443], [5.535, 5.707, 17.61], [8.374, 21.085, 17.678], [5.688, 15.806, 17.856], [8.437, 10.741, 17.68], [4.105, 8.169, 17.785], [7.05, 2.842, 17.79], [4.3, 18.592, 17.782], [6.951, 13.239, 17.79], [8.32, 5.404, 17.853], [5.568, 21.16, 17.677], [8.47, 16.141, 17.594], [5.628, 10.667, 17.674], [7.016, 8.156, 17.778], [4.194, 2.897, 17.756], [6.988, 18.566, 17.779], [4.196, 13.31, 17.751], [8.402, 7.145, 20.015], [5.601, 22.76, 20.015], [8.402, 17.555, 20.015], [5.601, 12.35, 20.015], [4.2, 4.542, 20.015], [7.001, 20.157, 20.015], [4.2, 14.952, 20.015], [7.001, 9.747, 20.015], [5.601, 7.145, 20.015], [8.402, 22.76, 20.015], [5.601, 17.555, 20.015], [8.402, 12.35, 20.015], [7.001, 4.542, 20.015], [4.2, 20.157, 20.015], [7.001, 14.952, 20.015], [4.2, 9.747, 20.015], [8.402, 3.675, 22.33], [5.601, 19.29, 22.33], [8.402, 14.085, 22.33], [5.601, 8.88, 22.33], [7.001, 6.277, 22.33], [4.2, 21.892, 22.33], [7.001, 16.687, 22.33], [4.2, 11.482, 22.33], [5.601, 3.675, 22.33], [8.402, 19.29, 22.33], [5.601, 14.085, 22.33], [8.402, 8.88, 22.33], [4.2, 6.277, 22.33], [7.001, 21.892, 22.33], [4.2, 16.687, 22.33], [7.001, 11.482, 22.33]]}, "structure_relaxed_by_DFT": {"cell_angstrom": [[5.602, 0.0, 0.0], [0.0, 20.82, 0.0], [0.0, 0.0, 27.83]], "elements": ["Si", "Si", "Si", "Si", "Si", "Si", "Pt", "Pt", "Pt", "Pt", "Pt", "Pt", "Pt", "Pt", "Pt", "Pt", "Pt", "Pt", "Si", "Si", "Si", "Si", "Si", "Si", "Si", "Si", "Si", "Si", "Si", "Si", "Pt", "Pt", "Pt", "Pt", "Pt", "Pt", "Pt", "Pt", "Pt", "Pt", "Pt", "Pt", "Si", "Si", "Si", "Si", "Si", "Si", "Si", "Si", "Si", "Si", "Si", "Si", "Pt", "Pt", "Pt", "Pt", "Pt", "Pt", "Pt", "Pt", "Pt", "Pt", "Pt", "Pt", "Si", "Si", "Si", "Si", "Si", "Si", "Pt", "Pt", "Pt", "Pt", "Pt", "Pt", "Pt", "Pt", "Pt", "Pt", "Pt", "Pt", "Sn", "Sn", "Sn", "Sn", "Pt", "Pt", "Pt", "Pt", "Pt", "Pt", "Pt", "Pt", "Pt", "Pt", "Pt", "Pt", "Sn", "Sn", "Sn", "Sn", "Pt", "Pt", "Pt", "Pt", "Pt", "Pt", "Pt", "Pt", "Pt", "Pt", "Pt", "Pt", "Sn", "Sn", "Sn", "Sn", "Pt", "Pt", "Pt", "Pt", "Pt", "Pt", "Pt", "Pt", "Pt", "Pt", "Pt", "Pt", "Sn", "Sn", "Sn", "Sn"], "positions_angstrom": [[1.821, 2.981, 5.501], [1.821, 9.921, 5.501], [1.821, 16.861, 5.501], [0.982, 6.449, 5.5], [0.982, 13.389, 5.5], [0.982, 20.329, 5.5], [2.788, 5.042, 6.463], [2.788, 11.982, 6.463], [2.788, 18.921, 6.463], [0.016, 1.569, 6.464], [0.016, 8.509, 6.464], [0.016, 15.449, 6.464], [0.04, 4.416, 6.581], [0.04, 11.356, 6.581], [0.04, 18.296, 6.581], [2.764, 0.948, 6.579], [2.764, 7.888, 6.579], [2.764, 14.827, 6.579], [3.812, 2.991, 7.358], [3.812, 9.931, 7.358], [3.812, 16.871, 7.358], [4.593, 6.46, 7.358], [4.593, 13.4, 7.358], [4.593, 20.34, 7.358], [1.74, 4.65, 8.529], [1.74, 11.59, 8.529], [1.74, 18.53, 8.529], [1.061, 1.18, 8.53], [1.061, 8.12, 8.53], [1.061, 15.06, 8.53], [2.769, 6.689, 9.333], [2.769, 13.629, 9.333], [2.769, 20.568, 9.333], [0.032, 3.218, 9.333], [0.032, 10.158, 9.333], [0.032, 17.098, 9.333], [5.562, 6.121, 9.602], [5.563, 13.045, 9.595], [5.555, 20.01, 9.603], [2.84, 2.635, 9.594], [2.848, 9.601, 9.603], [2.841, 16.532, 9.601], [3.854, 4.675, 10.434], [3.846, 11.637, 10.496], [3.819, 18.584, 10.5], [4.556, 1.227, 10.496], [4.584, 8.175, 10.498], [4.549, 15.085, 10.436], [1.796, 6.451, 11.576], [1.849, 13.365, 11.649], [1.79, 20.332, 11.622], [0.951, 2.956, 11.649], [1.01, 9.923, 11.622], [1.006, 16.86, 11.576], [2.812, 1.536, 12.406], [2.866, 8.538, 12.358], [2.799, 15.445, 12.47], [5.605, 5.036, 12.469], [5.59, 11.945, 12.404], [5.536, 18.947, 12.36], [5.591, 0.955, 12.627], [5.672, 7.885, 12.632], [5.604, 14.79, 12.507], [2.799, 4.381, 12.506], [2.812, 11.365, 12.628], [2.731, 18.295, 12.636], [3.742, 6.472, 13.312], [3.924, 13.472, 13.643], [3.807, 20.282, 13.587], [4.477, 3.064, 13.641], [4.595, 9.868, 13.588], [4.665, 16.88, 13.314], [8.437, 3.901, 15.365], [5.545, 19.729, 15.217], [8.334, 14.157, 15.517], [5.67, 8.824, 15.456], [8.991, 6.622, 15.514], [3.859, 22.059, 15.2], [5.026, 17.024, 15.515], [4.54, 11.642, 15.199], [5.66, 3.74, 15.521], [8.324, 19.257, 15.46], [5.559, 14.303, 15.367], [8.447, 9.322, 15.213], [6.417, 6.252, 15.052], [6.849, 22.103, 15.346], [2.003, 16.678, 15.051], [7.153, 11.696, 15.344], [5.446, 5.764, 17.552], [8.335, 21.052, 17.643], [5.753, 15.848, 17.804], [8.487, 10.838, 17.61], [4.03, 8.233, 17.68], [7.098, 2.85, 17.714], [4.371, 18.641, 17.676], [6.906, 13.258, 17.714], [8.248, 5.443, 17.803], [5.514, 21.25, 17.612], [8.557, 16.167, 17.554], [5.667, 10.639, 17.638], [6.975, 8.127, 17.751], [4.23, 2.977, 17.703], [7.029, 18.534, 17.751], [4.168, 13.384, 17.7], [8.401, 7.184, 19.944], [5.6, 22.799, 19.944], [8.401, 17.594, 19.944], [5.6, 12.389, 19.944], [4.2, 4.582, 19.944], [7.001, 20.197, 19.944], [4.2, 14.992, 19.944], [7.001, 9.787, 19.944], [5.6, 7.184, 19.944], [8.401, 22.799, 19.944], [5.6, 17.594, 19.944], [8.401, 12.389, 19.944], [7.001, 4.582, 19.944], [4.2, 20.197, 19.944], [7.001, 14.992, 19.944], [4.2, 9.787, 19.944], [8.401, 3.714, 22.259], [5.6, 19.329, 22.259], [8.401, 14.124, 22.259], [5.6, 8.919, 22.259], [7.001, 6.317, 22.259], [4.2, 21.932, 22.259], [7.001, 16.727, 22.259], [4.2, 11.522, 22.259], [5.6, 3.714, 22.259], [8.401, 19.329, 22.259], [5.6, 14.124, 22.259], [8.401, 8.919, 22.259], [4.2, 6.317, 22.259], [7.001, 21.932, 22.259], [4.2, 16.727, 22.259], [7.001, 11.522, 22.259]]}, "notes_on_the_results": {"warnings": ["The first layer's atoms have moved sideways against one another by 1.1 Å in rms, so that layer has turned or rearranged under the rest of the film, and the results are for that structure. In PET-MAD this placing takes 2.42 J/m² to part, against a median of 2.34 for all 16.", "Relaxed from where they part, the two sides would give 3.18 J/m². The work to part is less, since a side lies lower when it's relaxed as it was first made.", "By PET-MAD's energies of known phases, these two would react, by 0.18 eV an atom. This is their contact before any new phase has grown."]}, "run_times": ["search of a film's placings with PET-MAD (136 atoms): 199 s on 16 vCPUs (AMD EPYC).", "r²SCAN+rVV10 relaxation of a slab, 5 runs (64 to 136 atoms): 105 to 569 s each on 16 vCPUs (Intel Xeon)."]}